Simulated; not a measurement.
{"formula": "MnSbTe2I", "space_group": "C2/m", "property": "magnetic ground state among collinear orders", "method": {"name": "r²SCAN+rVV10", "program": "dft", "known_error": "On insulators without a U in our tests, it told rightly whether a magnet has a net moment or is an antiferromagnet in 124 of 135, missed measured ordered moments by 0.4 μB on average, and gave an order to 9 of 22 that really have none. Its competing phases and elements may have used any of our builds. Put on one zero, their energies agreed within 0.13 meV per atom in nine of ten, but about one magnetic run in fifty ended in another state."}, "notes": ["The moments are spins alone, and a site's is that within a sphere whose radius is about 0.4 of its atom's shortest bond.", "A label such as Mn1 counts that element's sites, in the structure's order.", "The values with spin–orbit coupling rest on a further run, with no atom moved and the spins started along c. All the others leave it out.", "Without a U, the gap in r²SCAN+rVV10 of a compound with moments on an open d shell can be several times too narrow.", "With spin–orbit coupling a gap in r²SCAN+rVV10 is usually too narrow, so it needn't be nearer the real one than the gap without."], "caution": "Some of these results are doubtful; see the notes after them.", "structure": {"cell": {"a": 13.977, "b": 4.22, "c": 10.673, "beta": 89.51}, "sites": [["Mn", "2a", 0, 0, 0], ["Mn", "2c", 0, 0, 0.5], ["Sb", "4i", 0.2877, 0, 0.187], ["Te", "4i", 0.0735, 0, 0.7538], ["Te", "4i", 0.3633, 0, 0.9404], ["I", "4i", 0.3692, 0, 0.5726]], "relaxed_in": "r²SCAN+rVV10", "starting_structure": "a calculated one, made by putting other elements into a structure from the Materials Project or the Crystallography Open Database and relaxing it with the learned potential PET-OMat"}, "values": {"magnetic_order": "antiferromagnetic", "kind_of_order_is_decided_in_this_method": true, "net_moment_μB_per_formula_unit": 0.0, "site_moments_μB": {"Mn1": [4.36, -4.36], "Mn2": [4.5, -4.5], "I": [0.05, -0.05]}, "with_spin_orbit": {"sizes_of_spin_moments_μB": {"Mn": {"from": 4.36, "to": 4.5}}}, "without_it_on_the_same_k_points": {"sizes_of_spin_moments_μB": {"Mn": {"from": 4.36, "to": 4.5}}}, "list_of_orders": [{"order": "the ground state's order (spins opposed in none of the Mn1–Mn1 pairs at 4.22 Å, none of the Mn2–Mn2 pairs at 4.22 Å, all of the Mn1–Mn2 pairs at 5.35 Å and all of the Mn1–Mn1 pairs at 7.29 Å)", "energy_meV_per_magnetic_atom": -24}, {"order": "spins opposed in all of the Mn1–Mn1 pairs at 4.22 Å, all of the Mn2–Mn2 pairs at 4.22 Å, all of the Mn1–Mn2 pairs at 5.35 Å and half of the Mn1–Mn1 pairs at 7.29 Å", "energy_meV_per_magnetic_atom": -22}, {"order": "spins opposed in none of the Mn1–Mn1 pairs at 4.22 Å, none of the Mn2–Mn2 pairs at 4.22 Å, half of the Mn1–Mn2 pairs at 5.35 Å and all of the Mn1–Mn1 pairs at 7.29 Å", "energy_meV_per_magnetic_atom": -20}, {"order": "parallel spins", "energy_meV_per_magnetic_atom": 0}]}, "ground_state": {"method": "r²SCAN+rVV10", "program": "dft", "energy_above_hull_meV_per_atom": 10}, "notes_on_the_results": {"notes": ["By their coarse meshes of k-points, the list's energies can be several meV off.", "Spins are parallel out to 4.22 Å, and opposed in all of the Mn1–Mn2 pairs at 5.34 Å and in all at 6.80 Å. The spins form alternating (101) layers, 4.3 Å apart.", "This is the lowest state found from 12 collinear starts. The list's distances and energies, per Mn, are from rougher runs with fewer k-points, on the structure relaxed from parallel spins. With the two compared states relaxed and with the full k-points, this state lies 22 meV per Mn below parallel spins. The list leaves out further states, from −19.9 up.", "The ground state's band edges weren't searched for again with spin–orbit coupling, so its gap with that may be too wide."]}}